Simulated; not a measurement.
{"formula": "C15H17N5O2", "space_group": "P-1", "property": "band gap", "method": {"name": "HSE06, without phonons or spin–orbit coupling, but for the values that name the coupling", "program": "dft", "known_error": "In our tests on crystals of molecules or rare-gas atoms, HSE06's gap was 2 to 4.6 eV narrower than our G₀W₀'s and 3.8 narrower than one measured band gap, though 0.3 above one edge of absorption."}, "notes": ["Coordinates of k are in the reciprocal axes of the conventional cell."], "values": {"band_gap_eV": 4.64, "gap_type": "direct", "valence_top_at": "zone-boundary point k = (0.5, −0.5, 0)", "conduction_bottom_at": "zone-boundary point k = (0.5, −0.5, 0)", "least_direct_gap_eV": 4.64, "band_gap_with_spin_orbit_eV": 4.64}, "structure": {"cell": {"a": 6.82, "b": 8.642, "c": 12.656, "alpha": 103.23, "beta": 101.88, "gamma": 92.96}, "sites": [["C", "2i", -0.0165, 0.2076, 0.0657], ["C", "2i", 0.0464, 0.8723, 0.7602], ["C", "2i", 0.0753, 0.1516, 0.1568], ["C", "2i", 0.0885, 0.2266, 0.9856], ["C", "2i", 0.174, 0.1636, 0.4309], ["C", "2i", 0.2423, 0.0536, 0.4902], ["C", "2i", 0.2739, 0.1162, 0.1677], ["C", "2i", 0.2927, 0.635, 0.5426], ["C", "2i", 0.2874, 0.1911, -0.0032], ["C", "2i", 0.3084, 0.3732, 0.5676], ["C", "2i", 0.3343, 0.4537, 0.8183], ["C", "2i", 0.3465, 0.1086, 0.6042], ["C", "2i", 0.3178, 0.5685, 0.2264], ["C", "2i", 0.3793, 0.1364, 0.0879], ["C", "2i", 0.4718, 0.3497, 0.7585], ["H", "2i", 0.0145, 0.2666, 0.9137], ["H", "2i", 0.1045, 0.7608, 0.7255], ["H", "2i", 0.172, 0.7653, 0.9436], ["H", "2i", 0.1752, 0.9617, 0.7995], ["H", "2i", 0.1296, 0.6322, 0.5274], ["H", "2i", 0.1813, 0.394, 0.7972], ["H", "2i", 0.2252, 0.6503, 0.2682], ["H", "2i", 0.2478, 0.5333, 0.1375], ["H", "2i", 0.3307, 0.5697, 0.7984], ["H", "2i", 0.3475, 0.071, 0.2371], ["H", "2i", 0.3361, 0.599, 0.4634], ["H", "2i", 0.3648, 0.7523, 0.5902], ["H", "2i", 0.3206, 0.4608, 0.2573], ["H", "2i", 0.3697, 0.2049, 0.9342], ["H", "2i", 0.3917, 0.4741, 0.908], ["H", "2i", 0.4872, 0.2435, 0.7909], ["H", "2i", 0.4665, 0.8929, 0.9033], ["O", "2i", 0.3594, 0.5271, 0.612], ["O", "2i", 0.4039, 0.0263, 0.6691], ["N", "2i", 0.0652, 0.0746, 0.3326], ["N", "2i", 0.0696, 0.916, 0.3309], ["N", "2i", 0.1754, 0.9036, 0.4258], ["N", "2i", 0.2067, 0.3235, 0.4642], ["N", "2i", 0.3743, 0.2788, 0.6389]], "relaxed_in": "r²SCAN+rVV10", "starting_structure": "a measured one from the Crystallography Open Database"}, "ground_state": {"method": "r²SCAN+rVV10", "program": "dft", "energy_above_hull_meV_per_atom": 220, "band_gap_eV": 3.76, "magnetic_order": "none"}, "notes_on_the_results": {"notes": ["The conduction bands are as low at the zone-boundary point k = (0.5, 0.5, −0.5), to within 0.01 eV.", "Spin–orbit coupling doesn't change the gap in r²SCAN on this structure, and so is taken not to change HSE06's.", "The remaining notes are on the crystal's structure and ground state.", "Its volume ends 8% smaller than in the measured structure from which it began. The calculation leaves out thermal and zero-point expansion."]}, "run_times": {"this_property": ["HSE06 single point with band energies (78 atoms, 12 k-points, bands at 7 k-points): 57 s on 32 vCPUs (Intel Xeon).", "r²SCAN single point, 2 runs (78 atoms): 14 s (72 k-points) and 18 s (16 k-points) on 16 vCPUs.", "r²SCAN single point with band energies, 3 runs (78 atoms, 16 k-points): from 28 s (bands at 15 k-points) to 52 s (bands at 46 k-points) on 16 vCPUs, summing to 2.0 min.", "r²SCAN+SOC single point with band energies (78 atoms, 16 k-points, with a search for the band edges over many further k-points): 23 s on 16 vCPUs (AMD EPYC).", "Together these used 78 vCPU-minutes.", "Of these, the runs added for a study of the band edges with spin–orbit coupling (methods run: r²SCAN, r²SCAN+SOC) used 47 vCPU-minutes.", "A calculation may also rest on runs that weren't added for it."]}}